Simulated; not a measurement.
{"formula": "CaTaNbO6", "space_group": "P-31c", "property": "band gap under pressure", "method": {"name": "r²SCAN, from cells of slightly less and more volume with the shape and atoms relaxed, at 0 K", "program": "dft", "known_error": "In our tests of r²SCAN on nine mostly stiff crystals without moments, the gap's dE/d ln V was on average 1.0 eV from the measured one and its dE/dP 7 meV per GPa, though a soft crystal's error per GPa can be many times that."}, "notes": ["The slopes leave out spin–orbit coupling, which can change them.", "The remaining notes are on the crystal's structure and ground state.", "In a wide-gap oxide of Ti, V, Nb, Ta, Mo or W, the gap in r²SCAN is typically 0 to 15% below the measured edge of absorption, by our tests."], "caution": "Some of these results are doubtful; see the notes after them.", "structure": {"cell": {"a": 5.276, "c": 9.912}, "sites": [["Ca", "2b", 0, 0, 0], ["Ta", "2c", "1/3", "2/3", 0.25], ["Nb", "2d", "2/3", "1/3", 0.25], ["O", "12i", 0.0004, 0.3699, 0.1415]], "relaxed_in": "r²SCAN", "starting_structure": "a calculated one from the Alexandria database"}, "values": {"gap_slope_with_pressure_meV_per_GPa": null, "gap_slope_with_log_volume_eV": null, "least_direct_gap_slope_with_log_volume_eV": -0.69, "hydrostatic_bulk_modulus_GPa": 97.3}, "ground_state": {"method": "r²SCAN", "program": "dft", "energy_above_hull_meV_per_atom": 47, "band_gap_eV": 4.31, "band_gap_with_spin_orbit_eV": 4.31, "magnetic_order": "none"}, "notes_on_the_results": {"notes": ["With 2% less and more volume (steps of 0.02 in ln V), and the shape and atoms relaxed, the pressure changes by +2.04 and −1.85 GPa, which is a bulk modulus of 97.3 GPa. Each 1% of volume changes a by 0.13% and c by 0.74%.", "The r²SCAN gap changes by +10 meV when squeezed and by −21 meV when stretched. Those make no single slope, as the bottom of the conduction bands moves to another k-point when stretched. The squeezed side alone gives a dE/d ln V of −0.51 eV and the stretched side −1.04, and neither counts as a result.", "The least direct gap changes by +14 meV when squeezed and by −14 meV when stretched, so its dE/d ln V is −0.69 eV and its dE/dP is 7.1 meV per GPa.", "A slope of under 1 eV in the volume is within the method's error, so even its sign is unsure."]}, "run_times": {"this_property": ["r²SCAN relaxation in a fixed cell, 5 runs (18 atoms, 196 k-points): from 5 s (1 step) to 15 s (4 steps) on 16 vCPUs (AMD EPYC), summing to 47 s.", "r²SCAN single point with band energies, 3 runs (18 atoms, 48 k-points, bands at 32 k-points): 13 to 14 s each on 4 vCPUs (AMD EPYC), summing to 40 s.", "Together these used 15 vCPU-minutes."]}}